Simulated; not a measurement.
{"formula": "Ba5Ca2Ta3O15", "space_group": "I4/m", "property": "orbital make-up of the electronic states", "method": {"name": "r²SCAN, with Löwdin's projections of the states", "program": "our DFT code", "known_error": "In our tests on 61 crystals, our DFT code and VASP agreed within 0.05 eV on a centre and 1 point on a share nine times in ten, but another choice of orbitals often changes a share by 10 to 60% of itself, and typically moves a centre by 0.1 eV, or by 0.3 for an early metal's d and 0.7 for a metal's p."}, "notes": ["Our DFT code projects the states on free atoms' orbitals, made orthogonal by Löwdin's method, and our own script averages over energy, so counts and shares are approximate.", "A shell's centre is the mean energy of the middle 80% of its filled states, over all its element's atoms, and its marks are the means around their 10% and 90% points. Its count includes its share of the bonds, so a formally empty shell has one too.", "What a shell has below the lowest energy that is counted, as in the 2s bands of N, O and F, is left out, so its count can be short.", "Energies are from the Fermi level, and states are counted down to −12 eV, or −17 for Ba 5p. A shell may have gaps between its marks, so its centre is a mean and needn't be a level. Weight in a distant band can pull a mark far out, and the centre too.", "Densities of states are of both spins, and are converged to about 5%, except beside narrow peaks and in dips. Those at the Fermi level are averaged over about 0.1 eV, so beside a steep edge they take in its tail.", "The rest of the states lies in shells that aren't named, such as most elements' outer s, or in no orbital, as between the atoms. Most metals' empty p shells aren't projected on, so their neighbours' counts and shares take in part of that weight.", "The empty d shells of Ba and Ca are projected on for the shares, and not for the counts.", "The d shells of Ba and Ca are wide enough to take in part of the neighbours' states, so their weight at the Fermi level can be too high.", "These states are calculated without spin–orbit coupling, which would split Ba 5p and Ta 5d.", "The remaining notes are on the crystal's structure and ground state.", "Without a U, r²SCAN can turn an insulating oxide or halide with moments into a metal.", "r²SCAN can give a metal moments that are too large, or that the real one lacks, and can choose the wrong order."], "caution": "The crystal's structure or ground state is in some doubt; see the notes after the results.", "values": {"filled_shells": {"Ba 5p": {"electrons_per_atom": 5.9, "centre_eV": -10.6, "lower_mark_eV": -11.0, "upper_mark_eV": -9.9}, "Ta 5d": {"electrons_per_atom": 2.4, "centre_eV": -3.12, "lower_mark_eV": -4.3, "upper_mark_eV": -2.4}, "O 2p": {"electrons_per_atom": 5.1, "centre_eV": -1.71, "lower_mark_eV": -3.5, "upper_mark_eV": -0.4}}, "states_at_the_fermi_level_per_eV_per_atom": 0.28, "mean_states_per_eV_per_atom_in_ranges_from_the_fermi_level": {"−1.5 to 0 eV": 1.07, "−0.3 to 0 eV": 0.59, "0 to 0.3 eV": 0.13, "0 to 1.5 eV": 0.027}, "shares_at_the_fermi_level_percent": {"O 2p": 95, "Ba 5d": 2, "the rest": 2}, "states_at_the_fermi_level_per_eV_per_atom_of_its_element": {"Ba 5d": 0.032, "Ca 3d": 0.017, "Ta 5d": 0.005, "O 2p": 0.45}}, "structure": {"cell": {"a": 13.355, "c": 8.415}, "sites": [["Ba", "4d", 0, 0.5, 0.25], ["Ba", "16i", 0.1012, 0.1987, 0.2469], ["Ca", "8h", 0.2016, 0.4005, 0], ["Ta", "2a", 0, 0, 0], ["Ta", "2b", 0, 0, 0.5], ["Ta", "8h", 0.0975, 0.6969, 0], ["O", "4e", 0, 0, 0.2466], ["O", "8h", 0.0471, 0.3272, 0], ["O", "8h", 0.0558, 0.8618, 0], ["O", "8h", 0.1278, 0.5575, 0], ["O", "8h", 0.2394, 0.74, 0], ["O", "8h", 0.3566, 0.4725, 0], ["O", "16i", 0.0967, 0.7096, 0.232]], "relaxed_in": "r²SCAN", "starting_structure": "a calculated one from the Materials Project"}, "ground_state": {"method": "r²SCAN", "program": "our DFT code", "energy_above_hull_meV_per_atom": 40, "magnetic_order": "ferromagnetic", "kind_of_order_is_decided_in_this_method": false}, "notes_on_the_results": {"notes": ["Within 1.5 eV of the Fermi level the density of states, per eV and atom and averaged over about 0.1 eV, is highest (1.40) at −0.50 eV. It stays above half of that from −1.88 to −0.18 eV, which reaches beyond those 1.5 eV. Within 1.5 eV of the Fermi level it is lowest (0.000) at the upper end of that range.", "The remaining notes are on the crystal's structure and ground state.", "The magnetic order is undecided, since a rougher run with opposed spins, which are slight within the atomic spheres, ended near or below parallel spins and wasn't followed up.", "The ground state's Fermi level lies about 0.2 eV below a gap of about 4.0 eV, with 2 holes between them for every 50 atoms. A functional without exact exchange, or a high symmetry, can spread out a carrier that the real crystal traps."]}, "run_times": {"this_property": ["Our DFT code, r²SCAN single point with density of states, 2 runs (50 atoms, 5×5×5 k-mesh, 9×9×9 k-mesh for the density of states, spin-polarised): 10 to 11 min each on 16 vCPUs (AMD EPYC).", "Of these, the runs added for the analysis of the shells (methods run: r²SCAN) used 3.0 vCPU-hours.", "Of these, the runs added for the analysis of the Fermi level (methods run: r²SCAN) used 2.7 vCPU-hours.", "A calculation may also rest on runs that weren't added for it."]}}